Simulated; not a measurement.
{"material": "amorphous Co₆₃Zr₁₄Y₁₂Fe₁₁", "nominal_atomic_percent": {"Co": 63.0, "Fe": 11.0, "Y": 12.0, "Zr": 14.0}, "how_its_cells_were_made": "The learned potential PET-OMat-S 1.0 cooled 4 melts of about 100 atoms (starting temperature 1800 to 2000 K) at 14 to 16 K/ps, with its pressure corrected to DFT's, to 45% of their starting temperature, and then to 300 K in a few ps. VASP, in r²SCAN at one k-point, with collinear spin from a ferromagnetic start, then relaxed each glass's atoms and volume at 0 K. So fast a quench leaves more disorder than a real glass has, and the composition may really crystallise or unmix.", "cell": "Number 1 of 4. One cell's values scatter about the glass's.", "atoms_in_the_cell": {"Co": 62, "Fe": 11, "Y": 12, "Zr": 14}, "structure": {"method": "A learned potential's quench, relaxed in r²SCAN by VASP.", "cubic_cell_side_angstrom": 11.365, "positions_angstrom": {"Co": [[0.95, 7.69, 4.46], [6.71, 2.76, 6.11], [4.33, 4.89, 2.18], [2.86, 6.33, 3.31], [1.29, 2.31, 5.45], [3.28, 3.17, 0.98], [0.98, 0.1, 9.32], [10.35, 2.4, 4.96], [9.01, 9.32, 10.96], [2.67, 10.94, 7.57], [4.9, 10.39, 8.36], [0.4, 5.55, 8.08], [3.71, 7.55, 9.93], [1.93, 1.67, 10.83], [6.74, 9.77, 0.79], [5.9, 0.97, 9.73], [8.21, 1.53, 9.4], [1.33, 7.44, 9.02], [3.11, 8.55, 7.45], [5.59, 7.32, 6.08], [11.36, 3.92, 9.59], [11.25, 0.26, 2.12], [7.3, 8.69, 4.86], [5.18, 5.65, 9.7], [10.35, 6.28, 6.31], [6.88, 8.28, 2.58], [8.47, 10.6, 5.69], [2.13, 1.38, 1.91], [7.33, 9.07, 7.28], [7.61, 0.41, 0.06], [5.16, 1.3, 4.91], [8.49, 7.5, 1.05], [6.48, 6.09, 1.82], [1.03, 7.45, 6.72], [6.74, 6.31, 8.14], [10.95, 8.87, 1.04], [1.43, 0.15, 3.95], [4.97, 7.51, 3.73], [4.05, 2.67, 10.2], [0.0, 9.29, 10.13], [8.26, 5.43, 11.16], [0.29, 9.56, 3.3], [8.5, 4.87, 2.1], [11.01, 3.48, 7.02], [4.28, 3.33, 6.03], [1.26, 7.53, 2.12], [2.97, 0.83, 5.71], [9.16, 1.93, 7.03], [6.9, 6.18, 4.16], [0.66, 9.48, 7.85], [1.47, 4.86, 2.15], [10.6, 4.26, 2.8], [8.12, 6.84, 6.22], [9.18, 3.15, 10.89], [0.44, 2.32, 3.26], [3.72, 11.35, 3.52], [3.19, 7.52, 5.34], [2.83, 8.94, 3.44], [4.51, 1.3, 7.43], [1.62, 7.89, 11.23], [8.16, 1.49, 4.9], [4.43, 5.36, 4.76]], "Fe": [[10.6, 1.89, 8.96], [1.81, 9.73, 5.57], [4.84, 9.73, 10.66], [7.27, 10.16, 9.56], [10.13, 0.15, 4.22], [2.51, 9.52, 9.54], [5.33, 8.18, 8.34], [4.85, 9.65, 2.37], [3.53, 0.4, 9.68], [6.29, 5.04, 6.19], [9.47, 10.77, 8.39]], "Y": [[3.52, 5.77, 7.5], [2.48, 5.09, 10.71], [10.79, 6.1, 0.14], [8.81, 2.05, 2.2], [1.05, 4.97, 5.02], [9.56, 7.72, 8.68], [6.26, 3.76, 0.22], [2.11, 10.31, 0.93], [8.79, 4.44, 8.44], [4.93, 0.9, 1.07], [9.73, 6.99, 3.38], [2.14, 2.62, 8.11]], "Zr": [[0.18, 2.97, 0.69], [6.71, 11.17, 3.6], [9.05, 9.99, 2.25], [4.77, 9.85, 5.69], [8.85, 4.37, 5.06], [6.71, 7.54, 10.64], [3.14, 2.86, 3.67], [10.29, 8.98, 5.74], [6.92, 0.41, 7.28], [10.28, 0.2, 11.06], [5.77, 3.32, 8.41], [4.09, 7.45, 1.17], [0.06, 0.45, 6.65], [6.17, 3.59, 3.66]]}}, "density": {"method": "The volume that VASP's r²SCAN gave after the learned potential's quench.", "known_error": "Against 31 measured amorphous metals it was 3% high on average, and its root-mean-square error in a change was 9%.", "g_per_cm3": 7.48}}